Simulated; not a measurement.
{"formula": "Hf5AlPb2", "space_group": "I4/mcm", "property": "electric field gradients and quadrupole couplings", "method": {"name": "r²SCAN", "program": "dft", "known_error": "In our tests on 74 crystals, 83 quadrupole couplings of various elements lay typically 10% from the measured ones, and within 25% four times in five, though small ones can be far off."}, "notes": ["The gradients are for atoms at rest. Vzz is the tensor's principal value of largest size. A coupling is the size of eQVzz/h, for the isotope's tabulated quadrupole moment Q (Stone, IAEA, INDC(NDS)-0833, 2021). A site's number counts its element's sites in the structure's order.", "Spin–orbit coupling is left out, which can move the gradients at and beside Hf and Pb. In our tests it moved some heavy elements' by next to nothing, and Bi's in Bi₂Se₃ by over half.", "We haven't compared a gradient at Pb with measurement, so the known error doesn't cover it."], "caution": "Some of these results are doubtful; see the notes after them.", "structure": {"cell": {"a": 11.136, "c": 5.553}, "sites": [["Hf", "4b", 0, 0.5, 0.25], ["Hf", "16k", 0.0745, 0.213, 0], ["Al", "4a", 0, 0, 0.25], ["Pb", "8h", 0.1656, 0.6656, 0]], "relaxed_in": "r²SCAN", "starting_structure": "a calculated one from the Materials Cloud three-dimensional crystals database, as copied in the data set Massive Atomic Diversity"}, "values": {"sites": {"Hf1": {"Vzz_1e21_V_per_m2": 6.73, "asymmetry": 0.0, "isotope": "177Hf", "quadrupole_coupling_size_MHz": 548, "highest_NQR_line_MHz": 117}, "Hf2": {"Vzz_1e21_V_per_m2": -7.06, "asymmetry": 0.44, "isotope": "177Hf", "quadrupole_coupling_size_MHz": 575, "highest_NQR_line_MHz": 121}, "Al": {"Vzz_1e21_V_per_m2": 1.4, "asymmetry": 0.0, "Vzz_axis": "along c (towards a neighbouring Al)", "isotope": "27Al", "quadrupole_coupling_size_MHz": 4.96, "highest_NQR_line_MHz": 1.49}, "Pb": {"Vzz_1e21_V_per_m2": 29.4, "asymmetry": 0.89}}}, "ground_state": {"method": "r²SCAN", "program": "dft", "energy_above_hull_meV_per_atom": 0, "magnetic_order": "none"}, "notes_on_the_results": {"notes": ["By Löwdin's projections, Al's p orbital along the axis of Vzz holds 0.73 electrons, and the two across it 0.93 each on average. These counts move charge from anions to cations, so they compare only between sites with like neighbours, and to about 0.03 electron. In our tests an imbalance of under 0.2 electron followed the gradient poorly.", "At Hf1, Hf2 and Pb, a coarser mesh of k-points may change the gradient by up to a quarter, or by 0.04 × 10²¹ V/m² where it is small.", "Where the asymmetry is near 1, Vzz's sign and axis say little."]}, "run_times": {"this_property": ["r²SCAN single point with electric field gradients, 2 runs (16 atoms): 22 s (320 k-points) and 30 s (648 k-points) on 16 vCPUs (AMD EPYC).", "r²SCAN single point (16 atoms, 320 k-points): 22 s on 16 vCPUs (AMD EPYC).", "Together these used 20 vCPU-minutes."]}}